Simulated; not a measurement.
{"formula": "Ni7Ir", "space_group": "Fm-3m", "property": "surface energy and work function", "of": {"face": "(1 1 0)", "terminations": ["4 Ni, with Ni3Ir at 1.25 Å beneath it as cut", "Ni3Ir, with 4 Ni at 1.25 Å beneath it as cut"]}, "method": {"name": "r²SCAN on a slab", "program": "dft", "known_error": "In our r²SCAN tests on four faces of Fe and Ni, work functions were 0.25 to 1.0 eV too low, and Fe's mean surface energy matched measurement; other magnets' are untested."}, "notes": ["The slab was started in the crystal's magnetic order, and no other was tried at the face.", "The surface stress is rough: in our test on one face of a metal, it went from 0.8 to 1.9 N/m with the mesh and the thickness.", "The moments are sizes, for each element's outermost atoms, however deep those lie. Each is within a sphere whose radius is about 0.4 of its atom's shortest bond, so a change in that bond at the face changes the value by that alone.", "The cut breaks 50.6 Ni–Ni (2.51 Å) and 16.9 Ni–Ir (2.51 Å) bonds per nm², for the two new faces together.", "The slab's two sides differ, so its energy and stress are their means, and any pair of numbers is in the order of the terminations.", "The slab is bare and stoichiometric. A learned potential (PET-OMat) chose its cut and starting positions, from which r²SCAN relaxed it, with its middle held. A reconstruction may have been missed, and no other thickness was tried.", "The values leave out spin–orbit coupling.", "The remaining notes are on the crystal's structure and ground state.", "r²SCAN can give a metal moments that are too large, or that the real one lacks, and can choose the wrong order."], "structure": {"cell": {"a": 7.093}, "sites": [["Ni", "4a", 0, 0, 0], ["Ni", "24d", 0, 0.25, 0.25], ["Ir", "4b", 0.5, 0.5, 0.5]], "relaxed_in": "r²SCAN", "starting_structure": "a calculated one from the Alexandria database", "slab": {"atoms": 40, "thickness_A": 12.5, "surface_cell": {"a": 5.02, "b": 7.09, "gamma": 90.0}}}, "values": {"mean_surface_energy_J_per_m2": 2.5, "work_function_eV": [4.46, 4.43], "mean_tensile_surface_stress_averaged_over_directions_N_per_m": 1.9, "outer_atoms_move_out_from_slab_middle_A": [{"Ni": -0.14}, {"Ni": -0.1, "Ir": -0.04}], "moment_within_spheres_of_topmost_atoms_μB": [{"Ni": 0.96, "Ir": 0.74}, {"Ni": 0.96, "Ir": 0.94}], "their_moment_within_spheres_in_the_crystal_μB": [{"Ni": 0.82, "Ir": 0.62}, {"Ni": 0.86, "Ir": 0.62}]}, "ground_state": {"method": "r²SCAN", "program": "dft", "energy_above_hull_meV_per_atom": 16, "magnetic_order": "ferromagnetic"}, "notes_on_the_results": {"notes": ["Another cut of this face gives 2.5 J/m², as the mean of its two sides.", "Another cut of this face gives 2.53 J/m²."]}, "run_times": {"this_property": ["The learned potential PET-OMat, first guess at the structure, which DFT may not use (8 atoms): 8 s on 4 vCPUs (AMD EPYC).", "The learned potential PET-OMat, screening and relaxations of candidate slabs, 3 runs (at most 96 atoms): from 22 s (1 face) to 67 s (7 faces) on 16 vCPUs, summing to 2.1 min.", "r²SCAN relaxation in a fixed cell, 5 runs (spin-polarised, cell with vacuum): from 49 s (24 atoms, 64 k-points, 4 steps) to 6.5 min (40 atoms, 48 k-points, 8 steps) on 16 vCPUs (AMD EPYC), summing to 14 min.", "r²SCAN single point, 5 runs (spin-polarised, cell with vacuum): from 51 s (24 atoms, 121 k-points) to 4.7 min (40 atoms, 88 k-points) on 16 vCPUs (AMD EPYC), summing to 14 min.", "r²SCAN single point, 3 runs (8 atoms, spin-polarised): from 2.2 min (1,936 k-points) to 5.0 min (2,288 k-points) on 4 vCPUs (AMD EPYC), summing to 10 min.", "Together these used 9.0 vCPU-hours.", "These runs were for 5 cuts of its faces together."]}}